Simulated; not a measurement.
{"material": "amorphous Dy₀.₇Hf₀.₃O₁.₆₅ on 4H-SiC", "family": "amorphous insulators on GaN and silicon carbide", "design": {"channel": "4H-SiC", "host": "Dy", "guest": "Hf", "share": 0.3, "nitrogen": 0}, "what": "one periodic stack of partly crystallised Dy₀.₇Hf₀.₃O₁.₆₅ and 4H-SiC(0001), with two interfaces", "formula": "Dy24Hf10C120H24O68Si120", "method": "Quenched from the melt with the learned potential PET-MAD, and partly relaxed in r²SCAN (our DFT code) with the channel's inner planes held. The barriers use this stack's line-up, HSE06 edges for the channel, and dielectric-dependent PBE0 edges for the vibrating glass. The channel is two mirrored halves, whose backs are capped with hydrogen and face each other across a gap.", "check_against_measurements": {"summary": "Barriers for holes were compared with 18 photoemission values from three groups, mostly of simple oxides on GaN. A change of insulator within one group's values was 0.63 eV off, against 1.03 eV for predicting no change, but among the metal oxides alone it was hardly better than predicting no change. Barriers for electrons failed the same check (1.6 eV off, no better than no change), and oxynitrides, the interface's own dipole and the other properties are unchecked.", "properties": {"barrier for holes": {"bar": "missed, with an error in a change of 0.63 eV, where 0.5 was allowed and predicting no change gives 1.03", "least_change_taken_as_resolved": "0.65 eV"}}, "failed": {"barrier for electrons": "an error in a change of 1.63 eV, against a bar of 0.50 and 1.60 for predicting no change"}}, "known_limit": "Against 12 measured cases on GaN and SiC, ten of this method's conduction edges were within about 0.8 eV, as often high as low. MgO's was about 3 eV too low, and that of an oxide of Al and Ti 1.5 eV too high. So a change in the barrier for electrons between insulators was no better than predicting none. Where our DFT code holds a lanthanide's 4f shell in the core, it uses pslibrary's PAW files with an added f projector. That projector was set by agreement with VASP, so a repeat in VASP isn't wholly independent.", "caveats": ["The learned potential treated Dy as Y. DFT has Dy with its 4f shell in the core, so the edges leave out any 4f levels.", "By our own rule, a cell is partly crystallised if its cations' strongest Bragg peak is over half a perfect crystal's. Glassy ones have 0.15 to 0.4 of it, and some lie between.", "The hybrid's gaps of these glasses can miss those of real films by about 2 eV either way. Silica's is 9.9 eV against a measured 8.9 (Afanas'ev and Stesmans, 2000), and MgO's barriers on GaN are 2.3 eV for holes and 0.1 for electrons, against a measured 1.2 and 2.8 (Supardan and colleagues, 2019)."], "quench_ps": 13.8, "partly_crystallised": true, "strongest_bragg_peak_of_the_cations": 0.519, "barriers_ev": {"electrons": -0.074, "holes": 2.806}, "r2scan_gap_at_one_k_point_ev": 2.121, "largest_force_left_ev_angstrom": 0.091, "structure_from_learned_potential": {"lattice_angstrom": [[9.228, 5.328, 0.0], [-9.228, 5.328, 0.0], [0.0, 0.0, 44.759]], "sites_fractional": [["Si", 0.0005, 0.499, 0.6118], ["Si", 0.1735, 0.8434, 0.6113], ["Si", 0.0038, 0.004, 0.6133], ["Si", 0.1646, 0.3337, 0.6131], ["Si", 0.3323, 0.6652, 0.6118], ["Si", 0.3395, 0.1737, 0.6123], ["Si", 0.5023, 0.5002, 0.612], ["Si", 0.6647, 0.8343, 0.6133], ["Si", 0.5016, 0.9988, 0.6134], ["Si", 0.6706, 0.3379, 0.6125], ["Si", 0.8435, 0.6692, 0.612], ["Si", 0.8322, 0.1666, 0.6137], ["C", 0.167, 0.6698, 0.5987], ["C", 0.3401, 0.0066, 0.5982], ["C", 0.17, 0.1699, 0.5987], ["C", 0.3337, 0.4992, 0.5985], ["C", 0.4998, 0.8332, 0.5983], ["C", 0.5037, 0.3365, 0.5978], ["C", 0.6715, 0.6692, 0.5996], ["C", 0.8337, 0.0, 0.5997], ["C", 0.6664, 0.1668, 0.5991], ["C", 0.8366, 0.5014, 0.5977], ["C", 0.0043, 0.8382, 0.5979], ["C", 0.9995, 0.3326, 0.5983], ["Si", 0.1665, 0.6671, 0.5561], ["Si", 0.3349, 0.0015, 0.556], ["Si", 0.1672, 0.1673, 0.5564], ["Si", 0.3331, 0.4994, 0.5562], ["Si", 0.5002, 0.8336, 0.5561], ["Si", 0.5004, 0.3336, 0.5559], ["Si", 0.6676, 0.6673, 0.5566], ["Si", 0.8333, 0.9999, 0.5568], ["Si", 0.6663, 0.1664, 0.5566], ["Si", 0.8337, 0.5, 0.5558], ["Si", 0.0005, 0.8343, 0.556], ["Si", 0.9996, 0.3328, 0.5562], ["C", 0.1667, 0.5, 0.5421], ["C", 0.3333, 0.8333, 0.5421], ["C", 0.1667, 1.0, 0.5421], ["C", 0.3333, 0.3333, 0.5421], ["C", 0.5, 0.6667, 0.5421], ["C", 0.5, 0.1667, 0.5421], ["C", 0.6667, 0.5, 0.5421], ["C", 0.8333, 0.8333, 0.5421], ["C", 0.6667, 1.0, 0.5421], ["C", 0.8333, 0.3333, 0.5421], ["C", 0.0, 0.6667, 0.5421], ["C", 0.0, 0.1667, 0.5421], ["Si", 0.1667, 0.5, 0.4998], ["Si", 0.3333, 0.8333, 0.4998], ["Si", 0.1667, 1.0, 0.4998], ["Si", 0.3333, 0.3333, 0.4998], ["Si", 0.5, 0.6667, 0.4998], ["Si", 0.5, 0.1667, 0.4998], ["Si", 0.6667, 0.5, 0.4998], ["Si", 0.8333, 0.8333, 0.4998], ["Si", 0.6667, 1.0, 0.4998], ["Si", 0.8333, 0.3333, 0.4998], ["Si", 0.0, 0.6667, 0.4998], ["Si", 0.0, 0.1667, 0.4998], ["C", 0.1667, 0.6667, 0.4857], ["C", 0.3333, 0.0, 0.4857], ["C", 0.1667, 0.1667, 0.4857], ["C", 0.3333, 0.5, 0.4857], ["C", 0.5, 0.8333, 0.4857], ["C", 0.5, 0.3333, 0.4857], ["C", 0.6667, 0.6667, 0.4857], ["C", 0.8333, 0.0, 0.4857], ["C", 0.6667, 0.1667, 0.4857], ["C", 0.8333, 0.5, 0.4857], ["C", 0.0, 0.8333, 0.4857], ["C", 0.0, 0.3333, 0.4857], ["Si", 0.1667, 0.6667, 0.4435], ["Si", 0.3333, 0.0, 0.4435], ["Si", 0.1667, 0.1667, 0.4435], ["Si", 0.3333, 0.5, 0.4435], ["Si", 0.5, 0.8333, 0.4435], ["Si", 0.5, 0.3333, 0.4435], ["Si", 0.6667, 0.6667, 0.4435], ["Si", 0.8333, 0.0, 0.4435], ["Si", 0.6667, 0.1667, 0.4435], ["Si", 0.8333, 0.5, 0.4435], ["Si", 0.0, 0.8333, 0.4435], ["Si", 0.0, 0.3333, 0.4435], ["C", 1.0, 0.5, 0.4296], ["C", 0.1667, 0.8333, 0.4296], ["C", 0.0, 0.0, 0.4296], ["C", 0.1667, 0.3333, 0.4296], ["C", 0.3333, 0.6667, 0.4296], ["C", 0.3333, 0.1667, 0.4296], ["C", 0.5, 0.5, 0.4296], ["C", 0.6667, 0.8333, 0.4296], ["C", 0.5, 1.0, 0.4296], ["C", 0.6667, 0.3333, 0.4296], ["C", 0.8333, 0.6667, 0.4296], ["C", 0.8333, 0.1667, 0.4296], ["Si", 1.0, 0.5, 0.3872], ["Si", 0.1667, 0.8333, 0.3872], ["Si", 0.0, 0.0, 0.3872], ["Si", 0.1667, 0.3333, 0.3872], ["Si", 0.3333, 0.6667, 0.3872], ["Si", 0.3333, 0.1667, 0.3872], ["Si", 0.5, 0.5, 0.3872], ["Si", 0.6667, 0.8333, 0.3872], ["Si", 0.5, 1.0, 0.3872], ["Si", 0.6667, 0.3333, 0.3872], ["Si", 0.8333, 0.6667, 0.3872], ["Si", 0.8333, 0.1667, 0.3872], ["C", 0.1667, 0.6667, 0.3732], ["C", 0.3333, 0.0, 0.3732], ["C", 0.1667, 0.1667, 0.3732], ["C", 0.3333, 0.5, 0.3732], ["C", 0.5, 0.8333, 0.3732], ["C", 0.5, 0.3333, 0.3732], ["C", 0.6667, 0.6667, 0.3732], ["C", 0.8333, 0.0, 0.3732], ["C", 0.6667, 0.1667, 0.3732], ["C", 0.8333, 0.5, 0.3732], ["C", 0.0, 0.8333, 0.3732], ["C", 0.0, 0.3333, 0.3732], ["H", 0.1667, 0.6667, 0.3492], ["H", 0.3333, 0.0, 0.3492], ["H", 0.1667, 0.1667, 0.3492], ["H", 0.3333, 0.5, 0.3492], ["H", 0.5, 0.8333, 0.3492], ["H", 0.5, 0.3333, 0.3492], ["H", 0.6667, 0.6667, 0.3492], ["H", 0.8333, 0.0, 0.3492], ["H", 0.6667, 0.1667, 0.3492], ["H", 0.8333, 0.5, 0.3492], ["H", 0.0, 0.8333, 0.3492], ["H", 0.0, 0.3333, 0.3492], ["Si", 0.0003, 0.4975, 0.9999], ["Si", 0.1659, 0.8333, 0.0008], ["Si", 0.9918, 0.9984, 0.9993], ["Si", 0.1675, 0.3371, 0.9985], ["Si", 0.3331, 0.6709, 0.0001], ["Si", 0.3217, 0.1608, 0.0006], ["Si", 0.5002, 0.5003, 0.9981], ["Si", 0.6605, 0.8339, 0.9993], ["Si", 0.5018, 0.0099, 0.9997], ["Si", 0.6703, 0.3379, 0.9993], ["Si", 0.8341, 0.6685, 0.0006], ["Si", 0.8311, 0.1647, 0.9995], ["C", 0.1645, 0.6657, 0.014], ["C", 0.3311, 0.0004, 0.0146], ["C", 0.1598, 0.167, 0.0136], ["C", 0.3351, 0.5028, 0.013], ["C", 0.4977, 0.8383, 0.0138], ["C", 0.4969, 0.3312, 0.0122], ["C", 0.6651, 0.6667, 0.0131], ["C", 0.8278, 0.9977, 0.0141], ["C", 0.6686, 0.1719, 0.0139], ["C", 0.8352, 0.5023, 0.0139], ["C", 0.9994, 0.835, 0.014], ["C", 0.0, 0.3327, 0.0137], ["Si", 0.1662, 0.6662, 0.0563], ["Si", 0.3331, 0.0, 0.0564], ["Si", 0.165, 0.1668, 0.0559], ["Si", 0.3339, 0.5004, 0.0557], ["Si", 0.4998, 0.8345, 0.056], ["Si", 0.4995, 0.333, 0.0555], ["Si", 0.6661, 0.6666, 0.0558], ["Si", 0.8323, 0.9995, 0.056], ["Si", 0.6671, 0.1677, 0.056], ["Si", 0.8337, 0.5001, 0.0562], ["Si", 0.9998, 0.8338, 0.0562], ["Si", 0.0002, 0.3331, 0.0559], ["C", 0.1667, 0.5, 0.0702], ["C", 0.3333, 0.8333, 0.0702], ["C", 0.1667, 1.0, 0.0702], ["C", 0.3333, 0.3333, 0.0702], ["C", 0.5, 0.6667, 0.0702], ["C", 0.5, 0.1667, 0.0702], ["C", 0.6667, 0.5, 0.0702], ["C", 0.8333, 0.8333, 0.0702], ["C", 0.6667, 1.0, 0.0702], ["C", 0.8333, 0.3333, 0.0702], ["C", 0.0, 0.6667, 0.0702], ["C", 0.0, 0.1667, 0.0702], ["Si", 0.1667, 0.5, 0.1125], ["Si", 0.3333, 0.8333, 0.1125], ["Si", 0.1667, 1.0, 0.1125], ["Si", 0.3333, 0.3333, 0.1125], ["Si", 0.5, 0.6667, 0.1125], ["Si", 0.5, 0.1667, 0.1125], ["Si", 0.6667, 0.5, 0.1125], ["Si", 0.8333, 0.8333, 0.1125], ["Si", 0.6667, 1.0, 0.1125], ["Si", 0.8333, 0.3333, 0.1125], ["Si", 0.0, 0.6667, 0.1125], ["Si", 0.0, 0.1667, 0.1125], ["C", 0.1667, 0.6667, 0.1266], ["C", 0.3333, 0.0, 0.1266], ["C", 0.1667, 0.1667, 0.1266], ["C", 0.3333, 0.5, 0.1266], ["C", 0.5, 0.8333, 0.1266], ["C", 0.5, 0.3333, 0.1266], ["C", 0.6667, 0.6667, 0.1266], ["C", 0.8333, 0.0, 0.1266], ["C", 0.6667, 0.1667, 0.1266], ["C", 0.8333, 0.5, 0.1266], ["C", 0.0, 0.8333, 0.1266], ["C", 0.0, 0.3333, 0.1266], ["Si", 0.1667, 0.6667, 0.1688], ["Si", 0.3333, 0.0, 0.1688], ["Si", 0.1667, 0.1667, 0.1688], ["Si", 0.3333, 0.5, 0.1688], ["Si", 0.5, 0.8333, 0.1688], ["Si", 0.5, 0.3333, 0.1688], ["Si", 0.6667, 0.6667, 0.1688], ["Si", 0.8333, 0.0, 0.1688], ["Si", 0.6667, 0.1667, 0.1688], ["Si", 0.8333, 0.5, 0.1688], ["Si", 0.0, 0.8333, 0.1688], ["Si", 0.0, 0.3333, 0.1688], ["C", 1.0, 0.5, 0.1827], ["C", 0.1667, 0.8333, 0.1827], ["C", 0.0, 0.0, 0.1827], ["C", 0.1667, 0.3333, 0.1827], ["C", 0.3333, 0.6667, 0.1827], ["C", 0.3333, 0.1667, 0.1827], ["C", 0.5, 0.5, 0.1827], ["C", 0.6667, 0.8333, 0.1827], ["C", 0.5, 1.0, 0.1827], ["C", 0.6667, 0.3333, 0.1827], ["C", 0.8333, 0.6667, 0.1827], ["C", 0.8333, 0.1667, 0.1827], ["Si", 1.0, 0.5, 0.225], ["Si", 0.1667, 0.8333, 0.225], ["Si", 0.0, 0.0, 0.225], ["Si", 0.1667, 0.3333, 0.225], ["Si", 0.3333, 0.6667, 0.225], ["Si", 0.3333, 0.1667, 0.225], ["Si", 0.5, 0.5, 0.225], ["Si", 0.6667, 0.8333, 0.225], ["Si", 0.5, 1.0, 0.225], ["Si", 0.6667, 0.3333, 0.225], ["Si", 0.8333, 0.6667, 0.225], ["Si", 0.8333, 0.1667, 0.225], ["C", 0.1667, 0.6667, 0.2391], ["C", 0.3333, 0.0, 0.2391], ["C", 0.1667, 0.1667, 0.2391], ["C", 0.3333, 0.5, 0.2391], ["C", 0.5, 0.8333, 0.2391], ["C", 0.5, 0.3333, 0.2391], ["C", 0.6667, 0.6667, 0.2391], ["C", 0.8333, 0.0, 0.2391], ["C", 0.6667, 0.1667, 0.2391], ["C", 0.8333, 0.5, 0.2391], ["C", 0.0, 0.8333, 0.2391], ["C", 0.0, 0.3333, 0.2391], ["H", 0.1667, 0.6667, 0.263], ["H", 0.3333, 0.0, 0.263], ["H", 0.1667, 0.1667, 0.263], ["H", 0.3333, 0.5, 0.263], ["H", 0.5, 0.8333, 0.263], ["H", 0.5, 0.3333, 0.263], ["H", 0.6667, 0.6667, 0.263], ["H", 0.8333, 0.0, 0.263], ["H", 0.6667, 0.1667, 0.263], ["H", 0.8333, 0.5, 0.263], ["H", 0.0, 0.8333, 0.263], ["H", 0.0, 0.3333, 0.263], ["O", 0.5725, 0.68, 0.893], ["O", 0.5013, 0.4954, 0.9607], ["O", 0.8331, 0.1605, 0.9636], ["O", 0.1322, 0.4119, 0.8304], ["Hf", 0.1814, 0.0308, 0.6771], ["O", 0.0126, 0.6976, 0.9102], ["O", 0.6456, 0.8235, 0.963], ["Dy", 0.9575, 0.3274, 0.6811], ["O", 0.3651, 0.6611, 0.7625], ["O", 0.9084, 0.075, 0.7399], ["Hf", 0.1909, 0.3442, 0.8657], ["O", 0.4974, 0.9839, 0.651], ["O", 0.1047, 0.4266, 0.7704], ["O", 0.156, 0.3353, 0.6499], ["Hf", 0.519, 0.8218, 0.8668], ["O", 0.0375, 0.8543, 0.6991], ["O", 0.6404, 0.8932, 0.7775], ["Dy", 0.4085, 0.8648, 0.7896], ["O", 0.833, 0.4265, 0.841], ["O", 0.1614, 0.0041, 0.7622], ["O", 0.754, 0.255, 0.7111], ["Dy", 0.6398, 0.426, 0.8114], ["O", 0.8934, 0.7848, 0.7808], ["O", 0.8352, 0.3543, 0.9093], ["O", 0.9953, 0.4875, 0.9625], ["O", 0.7478, 0.672, 0.7218], ["O", 0.673, 0.3466, 0.6486], ["O", 0.7119, 0.5321, 0.9066], ["O", 0.542, 0.0229, 0.8674], ["O", 0.7347, 0.9194, 0.8512], ["Dy", 0.5582, 0.1854, 0.6806], ["O", 0.3915, 0.444, 0.8445], ["O", 0.5053, 0.497, 0.6487], ["O", 0.9176, 0.8945, 0.9014], ["O", 0.3275, 0.6611, 0.6481], ["Dy", 0.0016, 0.4938, 0.806], ["O", 0.1599, 0.4184, 0.7122], ["O", 0.7076, 0.607, 0.8425], ["O", 0.8623, 0.6703, 0.6486], ["Hf", 0.4572, 0.8029, 0.6794], ["Dy", 0.7546, 0.2386, 0.8689], ["Hf", 0.3671, 0.1512, 0.743], ["Dy", 0.6889, 0.6708, 0.6735], ["O", 0.3888, 0.3664, 0.9037], ["Hf", 0.0961, 0.8557, 0.7998], ["O", 0.1538, 0.7232, 0.7734], ["O", 0.3312, 0.6797, 0.9634], ["O", 0.4927, 0.0785, 0.7625], ["Dy", 0.7017, 0.0772, 0.7445], ["O", 0.5291, 0.3255, 0.7184], ["O", 0.9772, 0.9835, 0.9629], ["O", 0.5948, 0.9038, 0.7143], ["Dy", 0.4753, 0.2727, 0.9374], ["O", 0.1651, 0.1405, 0.8632], ["O", 0.2709, 0.7322, 0.7034], ["O", 0.175, 0.3522, 0.9617], ["O", 0.3009, 0.9706, 0.8176], ["Dy", 0.3543, 0.5417, 0.9303], ["O", 0.3759, 0.7453, 0.8996], ["Hf", 0.942, 0.0068, 0.8658], ["O", 0.6822, 0.3594, 0.9623], ["Hf", 0.868, 0.5265, 0.9346], ["Dy", 0.7341, 0.7484, 0.9316], ["O", 0.55, 0.2998, 0.8565], ["O", 0.0639, 0.694, 0.829], ["O", 0.478, 0.6292, 0.698], ["Dy", 0.7296, 0.7886, 0.8105], ["Dy", 0.0636, 0.6871, 0.677], ["O", 0.9999, 0.496, 0.6487], ["Dy", 0.3569, 0.8662, 0.9351], ["O", 0.1695, 0.4359, 0.9015], ["Dy", 0.3267, 0.402, 0.6823], ["Dy", 0.9476, 0.8902, 0.738], ["Dy", 0.3385, 0.4963, 0.7994], ["Dy", 0.1096, 0.9481, 0.9328], ["O", 0.187, 0.8697, 0.6477], ["O", 0.5034, 0.0321, 0.9635], ["O", 0.3257, 0.0407, 0.9095], ["Hf", 0.1735, 0.5943, 0.7384], ["O", 0.3482, 0.1822, 0.6497], ["O", 0.1713, 0.8347, 0.964], ["O", 0.8391, 0.6671, 0.9632], ["O", 0.8284, 0.1687, 0.6498], ["O", 0.789, 0.4268, 0.7788], ["Dy", 0.758, 0.4606, 0.733], ["Dy", 0.1243, 0.2543, 0.7472], ["O", 0.0223, 0.0129, 0.6494], ["O", 0.3293, 0.3072, 0.7695], ["Dy", 0.571, 0.7068, 0.7432], ["O", 0.5758, 0.5826, 0.7872], ["O", 0.2101, 0.1856, 0.7085], ["Hf", 0.552, 0.4901, 0.8757], ["O", 0.9462, 0.195, 0.8774], ["O", 0.9693, 0.8809, 0.8355], ["O", 0.6435, 0.8232, 0.6504], ["Dy", 0.9838, 0.2907, 0.9319], ["O", 0.4393, 0.7394, 0.8271], ["Dy", 0.9192, 0.6616, 0.8644], ["O", 0.9812, 0.541, 0.7164], ["O", 0.35, 0.043, 0.7043], ["O", 0.2965, 0.1448, 0.9641], ["Dy", 0.3594, 0.0857, 0.861]]}, "structure_after_r2scan": {"lattice_angstrom": [[9.228, 5.328, 0.0], [-9.228, 5.328, 0.0], [0.0, 0.0, 44.759]], "sites_fractional": [["Si", 0.9981, 0.4951, 0.6117], ["Si", 0.1709, 0.8388, 0.6112], ["Si", 0.0019, 0.0005, 0.6131], ["Si", 0.163, 0.3306, 0.6129], ["Si", 0.3303, 0.6622, 0.6117], ["Si", 0.3371, 0.1702, 0.6125], ["Si", 0.5007, 0.4969, 0.6118], ["Si", 0.6632, 0.8304, 0.6135], ["Si", 0.4997, 0.9945, 0.6136], ["Si", 0.668, 0.3341, 0.613], ["Si", 0.8419, 0.6656, 0.612], ["Si", 0.8299, 0.163, 0.6135], ["C", 0.1652, 0.6663, 0.5987], ["C", 0.3381, 0.0031, 0.5986], ["C", 0.1681, 0.167, 0.5988], ["C", 0.3324, 0.4969, 0.5986], ["C", 0.4986, 0.83, 0.5985], ["C", 0.5017, 0.3331, 0.598], ["C", 0.6701, 0.6662, 0.5997], ["C", 0.832, 0.9969, 0.5998], ["C", 0.6643, 0.1638, 0.5993], ["C", 0.8342, 0.4976, 0.5978], ["C", 0.0027, 0.8351, 0.598], ["C", 0.9979, 0.3296, 0.5983], ["Si", 0.166, 0.6665, 0.5561], ["Si", 0.3347, 0.0011, 0.5562], ["Si", 0.167, 0.1669, 0.5564], ["Si", 0.3329, 0.499, 0.5562], ["Si", 0.5001, 0.8331, 0.5562], ["Si", 0.5001, 0.3329, 0.556], ["Si", 0.6675, 0.6668, 0.5566], ["Si", 0.8329, 0.9992, 0.5568], ["Si", 0.6658, 0.1659, 0.5567], ["Si", 0.8333, 0.4992, 0.5559], ["Si", 0.0003, 0.8337, 0.556], ["Si", 0.9993, 0.3323, 0.5562], ["C", 0.1667, 0.5, 0.5421], ["C", 0.3333, 0.8333, 0.5421], ["C", 0.1667, 1.0, 0.5421], ["C", 0.3333, 0.3333, 0.5421], ["C", 0.5, 0.6667, 0.5421], ["C", 0.5, 0.1667, 0.5421], ["C", 0.6667, 0.5, 0.5421], ["C", 0.8333, 0.8333, 0.5421], ["C", 0.6667, 1.0, 0.5421], ["C", 0.8333, 0.3333, 0.5421], ["C", 0.0, 0.6667, 0.5421], ["C", 0.0, 0.1667, 0.5421], ["Si", 0.1667, 0.5, 0.4998], ["Si", 0.3333, 0.8333, 0.4998], ["Si", 0.1667, 1.0, 0.4998], ["Si", 0.3333, 0.3333, 0.4998], ["Si", 0.5, 0.6667, 0.4998], ["Si", 0.5, 0.1667, 0.4998], ["Si", 0.6667, 0.5, 0.4998], ["Si", 0.8333, 0.8333, 0.4998], ["Si", 0.6667, 1.0, 0.4998], ["Si", 0.8333, 0.3333, 0.4998], ["Si", 0.0, 0.6667, 0.4998], ["Si", 0.0, 0.1667, 0.4998], ["C", 0.1667, 0.6667, 0.4857], ["C", 0.3333, 0.0, 0.4857], ["C", 0.1667, 0.1667, 0.4857], ["C", 0.3333, 0.5, 0.4857], ["C", 0.5, 0.8333, 0.4857], ["C", 0.5, 0.3333, 0.4857], ["C", 0.6667, 0.6667, 0.4857], ["C", 0.8333, 0.0, 0.4857], ["C", 0.6667, 0.1667, 0.4857], ["C", 0.8333, 0.5, 0.4857], ["C", 0.0, 0.8333, 0.4857], ["C", 0.0, 0.3333, 0.4857], ["Si", 0.1667, 0.6667, 0.4435], ["Si", 0.3333, 0.0, 0.4435], ["Si", 0.1667, 0.1667, 0.4435], ["Si", 0.3333, 0.5, 0.4435], ["Si", 0.5, 0.8333, 0.4435], ["Si", 0.5, 0.3333, 0.4435], ["Si", 0.6667, 0.6667, 0.4435], ["Si", 0.8333, 0.0, 0.4435], ["Si", 0.6667, 0.1667, 0.4435], ["Si", 0.8333, 0.5, 0.4435], ["Si", 0.0, 0.8333, 0.4435], ["Si", 0.0, 0.3333, 0.4435], ["C", 1.0, 0.5, 0.4296], ["C", 0.1667, 0.8333, 0.4296], ["C", 0.0, 0.0, 0.4296], ["C", 0.1667, 0.3333, 0.4296], ["C", 0.3333, 0.6667, 0.4296], ["C", 0.3333, 0.1667, 0.4296], ["C", 0.5, 0.5, 0.4296], ["C", 0.6667, 0.8333, 0.4296], ["C", 0.5, 1.0, 0.4296], ["C", 0.6667, 0.3333, 0.4296], ["C", 0.8333, 0.6667, 0.4296], ["C", 0.8333, 0.1667, 0.4296], ["Si", 1.0, 0.5, 0.3872], ["Si", 0.1667, 0.8333, 0.3872], ["Si", 0.0, 0.0, 0.3872], ["Si", 0.1667, 0.3333, 0.3872], ["Si", 0.3333, 0.6667, 0.3872], ["Si", 0.3333, 0.1667, 0.3872], ["Si", 0.5, 0.5, 0.3872], ["Si", 0.6667, 0.8333, 0.3872], ["Si", 0.5, 1.0, 0.3872], ["Si", 0.6667, 0.3333, 0.3872], ["Si", 0.8333, 0.6667, 0.3872], ["Si", 0.8333, 0.1667, 0.3872], ["C", 0.1667, 0.6667, 0.3732], ["C", 0.3333, 0.0, 0.3732], ["C", 0.1667, 0.1667, 0.3732], ["C", 0.3333, 0.5, 0.3732], ["C", 0.5, 0.8333, 0.3732], ["C", 0.5, 0.3333, 0.3732], ["C", 0.6667, 0.6667, 0.3732], ["C", 0.8333, 0.0, 0.3732], ["C", 0.6667, 0.1667, 0.3732], ["C", 0.8333, 0.5, 0.3732], ["C", 0.0, 0.8333, 0.3732], ["C", 0.0, 0.3333, 0.3732], ["H", 0.1667, 0.6667, 0.3492], ["H", 0.3333, 0.0, 0.3492], ["H", 0.1667, 0.1667, 0.3492], ["H", 0.3333, 0.5, 0.3492], ["H", 0.5, 0.8333, 0.3492], ["H", 0.5, 0.3333, 0.3492], ["H", 0.6667, 0.6667, 0.3492], ["H", 0.8333, 0.0, 0.3492], ["H", 0.6667, 0.1667, 0.3492], ["H", 0.8333, 0.5, 0.3492], ["H", 0.0, 0.8333, 0.3492], ["H", 0.0, 0.3333, 0.3492], ["Si", 0.0002, 0.4959, 0.0], ["Si", 0.1671, 0.8322, 0.0011], ["Si", 0.9961, 0.0024, 0.999], ["Si", 0.1662, 0.3351, 0.9992], ["Si", 0.3332, 0.6676, 0.0002], ["Si", 0.3234, 0.1623, 0.0007], ["Si", 0.5014, 0.5018, 0.9979], ["Si", 0.6639, 0.8362, 0.9987], ["Si", 0.501, 0.0094, 0.9993], ["Si", 0.6687, 0.3369, 0.9997], ["Si", 0.8363, 0.6684, 1.0], ["Si", 0.829, 0.1641, 0.0004], ["C", 0.1653, 0.6644, 0.014], ["C", 0.3316, 0.0003, 0.0145], ["C", 0.1621, 0.1679, 0.0141], ["C", 0.335, 0.5012, 0.0131], ["C", 0.4988, 0.8379, 0.013], ["C", 0.4976, 0.3327, 0.0124], ["C", 0.6675, 0.6681, 0.0126], ["C", 0.8301, 0.9985, 0.0141], ["C", 0.6666, 0.1708, 0.0143], ["C", 0.8353, 0.5019, 0.0137], ["C", 0.0007, 0.8358, 0.0133], ["C", 0.9992, 0.3316, 0.014], ["Si", 0.1662, 0.6658, 0.0562], ["Si", 0.3331, 0.9999, 0.0564], ["Si", 0.1653, 0.1668, 0.0561], ["Si", 0.3338, 0.4999, 0.0557], ["Si", 0.5, 0.8346, 0.0557], ["Si", 0.4994, 0.3331, 0.0556], ["Si", 0.6667, 0.6669, 0.0555], ["Si", 0.8327, 0.9994, 0.056], ["Si", 0.6664, 0.1672, 0.0562], ["Si", 0.8337, 0.5001, 0.0561], ["Si", 0.9999, 0.8339, 0.056], ["Si", 1.0, 0.3328, 0.0561], ["C", 0.1667, 0.5, 0.0702], ["C", 0.3333, 0.8333, 0.0702], ["C", 0.1667, 1.0, 0.0702], ["C", 0.3333, 0.3333, 0.0702], ["C", 0.5, 0.6667, 0.0702], ["C", 0.5, 0.1667, 0.0702], ["C", 0.6667, 0.5, 0.0702], ["C", 0.8333, 0.8333, 0.0702], ["C", 0.6667, 1.0, 0.0702], ["C", 0.8333, 0.3333, 0.0702], ["C", 0.0, 0.6667, 0.0702], ["C", 0.0, 0.1667, 0.0702], ["Si", 0.1667, 0.5, 0.1125], ["Si", 0.3333, 0.8333, 0.1125], ["Si", 0.1667, 1.0, 0.1125], ["Si", 0.3333, 0.3333, 0.1125], ["Si", 0.5, 0.6667, 0.1125], ["Si", 0.5, 0.1667, 0.1125], ["Si", 0.6667, 0.5, 0.1125], ["Si", 0.8333, 0.8333, 0.1125], ["Si", 0.6667, 1.0, 0.1125], ["Si", 0.8333, 0.3333, 0.1125], ["Si", 0.0, 0.6667, 0.1125], ["Si", 0.0, 0.1667, 0.1125], ["C", 0.1667, 0.6667, 0.1266], ["C", 0.3333, 0.0, 0.1266], ["C", 0.1667, 0.1667, 0.1266], ["C", 0.3333, 0.5, 0.1266], ["C", 0.5, 0.8333, 0.1266], ["C", 0.5, 0.3333, 0.1266], ["C", 0.6667, 0.6667, 0.1266], ["C", 0.8333, 0.0, 0.1266], ["C", 0.6667, 0.1667, 0.1266], ["C", 0.8333, 0.5, 0.1266], ["C", 0.0, 0.8333, 0.1266], ["C", 0.0, 0.3333, 0.1266], ["Si", 0.1667, 0.6667, 0.1688], ["Si", 0.3333, 0.0, 0.1688], ["Si", 0.1667, 0.1667, 0.1688], ["Si", 0.3333, 0.5, 0.1688], ["Si", 0.5, 0.8333, 0.1688], ["Si", 0.5, 0.3333, 0.1688], ["Si", 0.6667, 0.6667, 0.1688], ["Si", 0.8333, 0.0, 0.1688], ["Si", 0.6667, 0.1667, 0.1688], ["Si", 0.8333, 0.5, 0.1688], ["Si", 0.0, 0.8333, 0.1688], ["Si", 0.0, 0.3333, 0.1688], ["C", 1.0, 0.5, 0.1827], ["C", 0.1667, 0.8333, 0.1827], ["C", 0.0, 0.0, 0.1827], ["C", 0.1667, 0.3333, 0.1827], ["C", 0.3333, 0.6667, 0.1827], ["C", 0.3333, 0.1667, 0.1827], ["C", 0.5, 0.5, 0.1827], ["C", 0.6667, 0.8333, 0.1827], ["C", 0.5, 1.0, 0.1827], ["C", 0.6667, 0.3333, 0.1827], ["C", 0.8333, 0.6667, 0.1827], ["C", 0.8333, 0.1667, 0.1827], ["Si", 1.0, 0.5, 0.225], ["Si", 0.1667, 0.8333, 0.225], ["Si", 0.0, 0.0, 0.225], ["Si", 0.1667, 0.3333, 0.225], ["Si", 0.3333, 0.6667, 0.225], ["Si", 0.3333, 0.1667, 0.225], ["Si", 0.5, 0.5, 0.225], ["Si", 0.6667, 0.8333, 0.225], ["Si", 0.5, 1.0, 0.225], ["Si", 0.6667, 0.3333, 0.225], ["Si", 0.8333, 0.6667, 0.225], ["Si", 0.8333, 0.1667, 0.225], ["C", 0.1667, 0.6667, 0.2391], ["C", 0.3333, 0.0, 0.2391], ["C", 0.1667, 0.1667, 0.2391], ["C", 0.3333, 0.5, 0.2391], ["C", 0.5, 0.8333, 0.2391], ["C", 0.5, 0.3333, 0.2391], ["C", 0.6667, 0.6667, 0.2391], ["C", 0.8333, 0.0, 0.2391], ["C", 0.6667, 0.1667, 0.2391], ["C", 0.8333, 0.5, 0.2391], ["C", 0.0, 0.8333, 0.2391], ["C", 0.0, 0.3333, 0.2391], ["H", 0.1667, 0.6667, 0.263], ["H", 0.3333, 0.0, 0.263], ["H", 0.1667, 0.1667, 0.263], ["H", 0.3333, 0.5, 0.263], ["H", 0.5, 0.8333, 0.263], ["H", 0.5, 0.3333, 0.263], ["H", 0.6667, 0.6667, 0.263], ["H", 0.8333, 0.0, 0.263], ["H", 0.6667, 0.1667, 0.263], ["H", 0.8333, 0.5, 0.263], ["H", 0.0, 0.8333, 0.263], ["H", 0.0, 0.3333, 0.263], ["O", 0.5484, 0.6416, 0.8928], ["O", 0.5089, 0.5086, 0.9605], ["O", 0.8199, 0.1567, 0.9647], ["O", 0.1091, 0.3664, 0.8293], ["Hf", 0.1752, 0.0171, 0.6764], ["O", 0.0027, 0.6735, 0.9095], ["O", 0.6547, 0.8304, 0.9622], ["Dy", 0.9553, 0.3188, 0.6805], ["O", 0.3571, 0.6358, 0.7626], ["O", 0.9005, 0.0496, 0.7426], ["Hf", 0.17, 0.3036, 0.865], ["O", 0.4946, 0.9757, 0.6513], ["O", 0.1002, 0.4031, 0.7702], ["O", 0.1533, 0.3301, 0.6498], ["Hf", 0.5, 0.788, 0.867], ["O", 0.0306, 0.8412, 0.6989], ["O", 0.6293, 0.8669, 0.7784], ["Dy", 0.3985, 0.8354, 0.7898], ["O", 0.8166, 0.3913, 0.8406], ["O", 0.154, 0.9745, 0.7625], ["O", 0.7495, 0.2365, 0.7114], ["Dy", 0.6241, 0.391, 0.8117], ["O", 0.8837, 0.7563, 0.7815], ["O", 0.8285, 0.3283, 0.91], ["O", 0.9941, 0.4811, 0.9628], ["O", 0.7406, 0.6506, 0.722], ["O", 0.6679, 0.3395, 0.6492], ["O", 0.7011, 0.5009, 0.9055], ["O", 0.5293, 0.9923, 0.8685], ["O", 0.7155, 0.8806, 0.8518], ["Dy", 0.5574, 0.173, 0.6807], ["O", 0.3718, 0.4042, 0.8447], ["O", 0.5031, 0.4921, 0.6486], ["O", 0.8898, 0.8586, 0.9036], ["O", 0.3219, 0.6569, 0.6481], ["Dy", 0.9878, 0.4608, 0.8057], ["O", 0.1557, 0.3992, 0.712], ["O", 0.6908, 0.5713, 0.8424], ["O", 0.8613, 0.6654, 0.6486], ["Hf", 0.4536, 0.79, 0.6796], ["Dy", 0.7421, 0.209, 0.87], ["Hf", 0.3586, 0.124, 0.7428], ["Dy", 0.6871, 0.6611, 0.6735], ["O", 0.382, 0.3333, 0.9057], ["Hf", 0.0852, 0.8222, 0.8007], ["O", 0.1438, 0.6944, 0.774], ["O", 0.3308, 0.6673, 0.9634], ["O", 0.4836, 0.0525, 0.7631], ["Dy", 0.696, 0.0572, 0.7451], ["O", 0.5239, 0.3025, 0.72], ["O", 0.9921, 0.0015, 0.9624], ["O", 0.5911, 0.8851, 0.7152], ["Dy", 0.4735, 0.2294, 0.9362], ["O", 0.1459, 0.1001, 0.8655], ["O", 0.2665, 0.7157, 0.7043], ["O", 0.1679, 0.3446, 0.9621], ["O", 0.2882, 0.9375, 0.8186], ["Dy", 0.3367, 0.5148, 0.9304], ["O", 0.3608, 0.717, 0.9004], ["Hf", 0.9206, 0.9667, 0.8675], ["O", 0.6774, 0.3543, 0.9626], ["Hf", 0.8605, 0.5041, 0.9348], ["Dy", 0.7004, 0.7062, 0.9333], ["O", 0.5355, 0.2652, 0.8568], ["O", 0.0491, 0.6583, 0.8292], ["O", 0.472, 0.614, 0.6978], ["Dy", 0.7171, 0.7543, 0.811], ["Dy", 0.0639, 0.6771, 0.6774], ["O", 0.9959, 0.4884, 0.6487], ["Dy", 0.3529, 0.848, 0.9359], ["O", 0.1574, 0.4014, 0.9003], ["Dy", 0.3232, 0.3849, 0.6815], ["Dy", 0.9408, 0.8669, 0.7391], ["Dy", 0.3248, 0.4643, 0.7992], ["Dy", 0.0886, 0.9181, 0.9329], ["O", 0.1838, 0.8605, 0.648], ["O", 0.4977, 0.0317, 0.9627], ["O", 0.3122, 0.0109, 0.9103], ["Hf", 0.1666, 0.5713, 0.7382], ["O", 0.3426, 0.1773, 0.6502], ["O", 0.1717, 0.8266, 0.9642], ["O", 0.8461, 0.6657, 0.9621], ["O", 0.8224, 0.1616, 0.6496], ["O", 0.7773, 0.3947, 0.779], ["Dy", 0.752, 0.4403, 0.7335], ["Dy", 0.1172, 0.2314, 0.7466], ["O", 0.0188, 0.0058, 0.6495], ["O", 0.3176, 0.2797, 0.7702], ["Dy", 0.5639, 0.6855, 0.7435], ["O", 0.564, 0.5522, 0.7874], ["O", 0.2078, 0.1699, 0.7085], ["Hf", 0.5338, 0.4546, 0.8764], ["O", 0.9268, 0.1569, 0.8784], ["O", 0.9531, 0.8423, 0.8373], ["O", 0.6411, 0.8148, 0.6508], ["Dy", 0.974, 0.2557, 0.9323], ["O", 0.4196, 0.7047, 0.8274], ["Dy", 0.9013, 0.6244, 0.8646], ["O", 0.9757, 0.5215, 0.716], ["O", 0.3447, 0.0234, 0.7037], ["O", 0.3006, 0.1476, 0.9645], ["Dy", 0.3443, 0.0533, 0.8618]]}, "definitions": "The barrier for holes is the channel's valence edge less the insulator's, and that for electrons is the insulator's conduction edge less the channel's. By our own rule, the glass's valence edge passes over one filled level for every 20 anions, which in oxides usually puts it 0.2 to 0.7 eV under the highest, and with nitrogen can put it further. Its conduction edge passes over up to as many empty levels that are spread over fewer than ten atoms.", "run_times": ["r²SCAN and HSE06 on the channel's crystal in our DFT code (8 atoms): 8 s on 16 vCPUs (Intel Xeon).", "melt, quench and vibrations of the glass with PET-MAD, 6 runs (98 atoms): 1,525 to 2,389 s each on 4 vCPUs (AMD EPYC).", "r²SCAN relaxation of the glass in our DFT code, 6 runs (98 atoms): 122 to 829 s each on 16 vCPUs (AMD EPYC).", "levels of the glass in our DFT code, once with HSE06 and twice with dielectric-dependent PBE0, 6 runs (98 atoms): 315 to 816 s each on 16 vCPUs (AMD EPYC, Intel Xeon).", "melt and quench of the insulator on the channel with PET-MAD, 10 runs (270 atoms): 960 to 3,672 s each on 16 vCPUs (AMD EPYC).", "r²SCAN relaxation of the stack in our DFT code, 10 runs (366 atoms): 210 to 663 s each on 16 vCPUs (AMD EPYC, Intel Xeon)."]}